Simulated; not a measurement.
{"formula": "Cu2ZnSiTeSe3", "space_group": "Cm", "property": "second-order optical susceptibility", "method": {"name": "r²SCAN perturbation theory to third order, for the electrons at low frequency with the ions held", "program": "The DFT code, with our own scripts for the figures over directions", "known_error": "The error of these figures isn't known, since our tests against measurement counted no such run."}, "notes": ["The response has local fields but no excitons, and keeps r²SCAN's own gap, which is about 0.7 eV on its k-mesh, though a mesh can miss the band edges.", "Copper's filled 3d levels lie too high in r²SCAN, which often makes the gap far too narrow, so the electrons' response may be several times too large.", "The values leave out spin–orbit coupling.", "The remaining notes are on the crystal's structure and ground state.", "r²SCAN puts Cu's and Ag's filled d levels too high, so such a compound's gap is typically 0.6 to 1.1 eV too narrow, and can close."], "caution": "Some of these results are doubtful; see the notes after them.", "values": {"powder_d_pm_per_V": null, "largest_d_with_pump_and_harmonic_polarised_alike_pm_per_V": null}, "structure": {"cell": {"a": 8.013, "b": 7.932, "c": 6.888, "beta": 124.97}, "sites": [["Cu", "4b", 0, 0.2351, 0], ["Zn", "2a", 0.4957, 0, 0.4789], ["Si", "2a", 0.9779, 0, 0.4797], ["Te", "2a", 0.3614, 0, 0.7488], ["Se", "2a", 0.873, 0, 0.7303], ["Se", "4b", 0.3649, 0.264, 0.2343]], "relaxed_in": "r²SCAN", "starting_structure": "a calculated one from the Open Quantum Materials Database"}, "ground_state": {"method": "r²SCAN", "program": "dft", "energy_above_hull_meV_per_atom": 30, "magnetic_order": "none"}, "notes_on_the_results": {"notes": ["This run failed a check, so its figures are only in these notes, as calculated, and aren't given as values. In r²SCAN the least direct gap is only 0.67 eV, under our limit of 0.7 eV, below which a response of third order depends strongly on the gap, and may not be converged.", "d = χ⁽²⁾/2 in pm/V, with x along a, y along b and z normal to both: d₃₁ = +78.2, d₃₃ = +27.3, d₃₂ = −26.6, d₁₃ = +17.6, d₁₁ = +16.4, d₁₂ = +5.70, and symmetry gives the rest.", "Kurtz and Perry's root mean square over orientations, as for a powder, is 56.2 pm/V. With the pump and its harmonic polarised alike, d reaches 120 pm/V, at θ = 51° from z and φ = 0° from x.", "The electrons' refractive index at low frequency is 2.963 for light polarised along b; 2.995 along a; 3.089 along z (x lies along a, and z is normal to a and b). Miller's ratio, the powder's d over the cube of the mean susceptibility of 8.10, is 0.106 pm/V. The run bounds its own numerical error at 0.24 pm/V in an entry of d."]}, "run_times": {"this_property": ["r²SCAN DFPT Raman tensors and χ⁽²⁾ with their ground state (8 atoms, 4×4×4 k-mesh, 384-point k-mesh for the density and further k-points of its own for the field's response): 17 min on 16 vCPUs (AMD EPYC)."]}}